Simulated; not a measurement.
{"material": "amorphous Sn₅₇Ga₃₃Zn₁₀ oxide", "nominal_atomic_percent": {"Ga": 12.07, "O": 63.44, "Sn": 20.84, "Zn": 3.66}, "how_its_cells_were_made": "The learned potential PET-MAD-S 1.6 cooled 6 melts of about 100 atoms (starting temperature 3200 to 3700 K) at 71 to 81 K/ps, with its pressure corrected to DFT's, to 45% of their starting temperature, and then to 300 K in a few ps. VASP, in r²SCAN+rVV10 without spin, then relaxed each glass's atoms and volume at 0 K. Springs kept the hot anions from pairing. So fast a quench leaves more disorder than a real glass has, and the composition may really crystallise or unmix.", "cell": "Number 3 of 6. One cell's values scatter about the glass's.", "atoms_in_the_cell": {"Ga": 12, "O": 64, "Sn": 21, "Zn": 4}, "structure": {"method": "A learned potential's quench, last relaxed in r²SCAN+rVV10 by our DFT code.", "cubic_cell_side_angstrom": 10.726, "positions_angstrom": {"Ga": [[7.19, 10.63, 7.7], [0.27, 2.32, 5.19], [5.11, 10.35, 5.83], [6.77, 4.92, 1.58], [8.01, 7.45, 7.44], [5.49, 3.49, 5.0], [5.05, 1.25, 2.74], [7.08, 10.32, 1.5], [2.75, 9.27, 7.86], [2.41, 0.52, 4.48], [9.29, 0.88, 9.5], [1.29, 7.96, 2.89]], "O": [[3.83, 4.32, 4.5], [8.85, 5.54, 7.42], [3.26, 0.84, 2.73], [3.8, 5.95, 0.63], [2.18, 6.22, 5.31], [3.79, 0.92, 5.6], [2.51, 9.3, 3.97], [2.55, 9.48, 9.78], [2.3, 3.11, 7.36], [1.7, 6.11, 2.44], [2.8, 8.4, 1.56], [6.96, 10.41, 5.8], [10.46, 10.14, 10.01], [7.6, 2.34, 6.18], [5.76, 3.8, 0.53], [4.6, 2.42, 9.43], [1.72, 2.4, 4.08], [9.6, 7.98, 6.59], [8.29, 4.2, 2.28], [0.14, 1.88, 9.2], [0.35, 3.7, 1.79], [7.24, 6.13, 0.3], [9.31, 10.13, 4.73], [2.44, 1.64, 0.26], [9.87, 6.49, 1.37], [10.32, 3.14, 6.69], [7.7, 7.12, 3.36], [5.84, 8.93, 1.4], [4.78, 3.36, 6.66], [0.15, 9.01, 1.88], [7.14, 8.9, 8.36], [1.86, 4.27, 10.09], [4.2, 8.9, 6.61], [5.35, 10.3, 3.74], [8.92, 7.35, 9.49], [8.22, 9.22, 0.53], [2.42, 0.45, 8.01], [9.79, 5.22, 4.89], [9.19, 0.14, 7.61], [2.96, 7.43, 8.35], [4.07, 5.11, 8.55], [6.13, 2.18, 3.87], [0.03, 7.71, 4.26], [7.05, 7.7, 5.85], [5.6, 5.31, 2.9], [7.42, 0.67, 9.37], [5.36, 0.41, 7.61], [4.72, 6.22, 6.16], [4.39, 7.34, 3.74], [7.5, 3.54, 8.97], [1.1, 5.41, 7.42], [8.58, 1.96, 0.32], [10.1, 4.61, 9.85], [0.82, 0.57, 5.54], [0.14, 1.13, 2.05], [6.88, 4.72, 5.16], [5.92, 1.02, 1.11], [9.41, 2.38, 4.14], [4.98, 7.97, 9.78], [1.04, 7.13, 10.44], [1.33, 8.77, 6.73], [6.74, 6.44, 8.49], [3.33, 3.64, 1.73], [8.16, 0.5, 2.71]], "Sn": [[1.5, 0.44, 9.84], [4.87, 6.92, 8.01], [3.92, 1.79, 7.57], [8.27, 5.29, 9.4], [3.87, 4.12, 10.36], [0.27, 6.54, 5.94], [10.08, 8.25, 0.2], [9.38, 2.54, 2.03], [1.86, 2.27, 2.03], [10.44, 9.87, 6.43], [6.56, 2.27, 10.21], [3.57, 5.39, 2.76], [0.63, 5.34, 0.65], [3.18, 4.81, 6.53], [6.16, 6.51, 4.54], [0.64, 3.73, 8.45], [7.85, 1.08, 4.66], [8.58, 4.08, 6.08], [6.91, 8.01, 10.25], [4.25, 9.05, 2.67], [3.02, 7.62, 10.43]], "Zn": [[3.1, 7.89, 5.35], [8.58, 8.29, 4.61], [9.23, 5.89, 3.11], [10.04, 10.35, 2.91]]}}, "density": {"method": "The volume that VASP's r²SCAN+rVV10 gave after the learned potential's quench.", "known_error": "It was 4% from the measured density (root mean square) in 45 oxide glasses and dense films.", "g_per_cm3": 6.21}, "thermal_conductivity": {"method": "Calculated by the harmonic theory of Allen and Feldman, in r²SCAN+rVV10 without spin, by our plane-wave PAW DFT code. That relaxed the cell's atoms again at its volume, to 0.003 eV/Å, and found its force constants by perturbation theory, at 500 eV and Γ. They were interpolated to 4×4×4 wavevectors, with the long-ranged forces of the Born charges. A mode's diffusivity sums its couplings to the others by the heat flux, and we gave that sum's delta function a Gaussian's standard deviation of 1.1 meV, which is four spacings of the lower half of the modes. The modes have Bose–Einstein statistics, and the structure is frozen at every temperature. Anharmonicity, the long free paths of sound waves, any electrons' heat and a film's interfaces are left out.", "known_error": "It usually reads low, and it failed its check on films. For about 55 bulk oxide glasses at room temperature, it gave a median 0.8 of the measured value, and 0.65 to 1.1 for eight in ten. About a quarter of those were measured as diffusivities, which we multiplied by our own heat capacities. For 19 oxide and nitride films the median was 0.8 too, but that range was 0.5 to 1.6, and it predicted the changes between one laboratory's films no better than assuming none. In–Zn and In–Ga–Zn oxides read 0.45 to 0.75, and no oxide of Hf or Zr could be checked. Other temperatures are nearly unchecked, and the cold values can be much lower still, as Si₃N₄'s was at 100 K.", "at_300_k_w_per_m_k": 0.831, "along_x_y_and_z_at_300_k_w_per_m_k": [0.893, 0.831, 0.769], "by_temperature_w_per_m_k": {"100 K": 0.449, "150 K": 0.601, "200 K": 0.705, "250 K": 0.779, "300 K": 0.831, "400 K": 0.896, "500 K": 0.931, "600 K": 0.952}}, "dielectric_response": {"method": "Perturbation theory in r²SCAN+rVV10 by our DFT code, on a shifted 2×2×2 mesh, with the ions' part from the harmonic modes at Γ. One soft mode can dominate that part in a cell.", "known_error": "These weren't themselves checked against measurements. In 356 oxide cells both constants were a median 2% above those of a method in VASP, whose static constant erred by about 25% against measured oxides. That one was 1.6 to 1.8 times too high for five of nine films with much La or Zr, and only 0.4 to 0.6 of the four highest measured constants, those of Nb₂O₅, SrTa₂O₆, LaLuO₃ and a bismuth borate.", "electronic_dielectric_constant": 4.12, "static_dielectric_constant": 13.8, "mean_born_charges_e": {"Ga": 3.06, "O": -2.06, "Sn": 4.12, "Zn": 2.17}}, "run_times": ["r²SCAN+rVV10 relaxation, perturbation theory with a field and Allen–Feldman sums in our DFT code (101 atoms): 841 s on 16 vCPUs (AMD EPYC)."]}